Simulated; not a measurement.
{"formula": "Bi12SnO20", "space_group": "I23", "property": "elastic stiffness", "method": {"name": "r²SCAN, from the stresses under strains of about 1% with the atoms relaxed, at 0 K", "program": "dft", "known_error": "In our tests of r²SCAN on semiconductors and insulators without moments, the bulk modulus was typically 6% from the measured one (167 crystals), and the shear modulus 4%, mostly too high (57)."}, "notes": ["The constants are the independent ones, in Voigt's notation.", "The first three moduli are a polycrystal's, as Hill's means of Reuss's and Voigt's bounds, and they give the sound speeds and the Debye temperature. The hydrostatic bulk modulus is a single crystal's, in the limit of zero pressure. The minimum conductivity is Cahill's estimate of what vibrations alone would carry in the same solid fully disordered, at high temperature, and isn't the crystal's.", "An elastically stable crystal can still have unstable vibrations.", "The values leave out spin–orbit coupling.", "The remaining notes are on the crystal's structure and ground state.", "With spin–orbit coupling a gap in r²SCAN is usually too narrow, so it needn't be nearer the real one than the gap without."], "caution": "The crystal's structure or ground state is in some doubt; see the notes after the results.", "structure": {"cell": {"a": 10.26}, "sites": [["Bi", "24f", 0.0153, 0.1767, 0.3198], ["Sn", "2a", 0, 0, 0], ["O", "8c", 0.1888, 0.1888, 0.1888], ["O", "8c", 0.3894, 0.3894, 0.3894], ["O", "24f", 0.0119, 0.3661, 0.7455]], "relaxed_in": "r²SCAN", "starting_structure": "a calculated one from the Materials Cloud three-dimensional crystals database, as copied in the data set Massive Atomic Diversity"}, "values": {"bulk_modulus_GPa": 60.1, "shear_modulus_GPa": 33.8, "young_modulus_GPa": 85.5, "poisson_ratio": 0.26, "elastically_stable": true, "elastic_constants_GPa": {"C11": 126, "C12": 27.0, "C44": 26.1}, "density_g_per_cm3": 9.06, "hydrostatic_bulk_modulus_GPa": 60.1, "bulk_modulus_bounds_GPa": [60.1, 60.1], "shear_modulus_bounds_GPa": [32.2, 35.5], "universal_anisotropy_index": 0.51, "bulk_over_shear_modulus": 1.78, "young_moduli_along_x_y_z_GPa": [117, 117, 117], "linear_compressibilities_along_x_y_z_per_TPa": [5.55, 5.55, 5.55], "longitudinal_sound_speed_km_per_s": 3.41, "transverse_sound_speed_km_per_s": 1.93, "mean_sound_speed_km_per_s": 2.15, "debye_temperature_K": 252, "minimum_lattice_thermal_conductivity_W_per_m_K": 0.63}, "ground_state": {"method": "r²SCAN", "program": "dft", "energy_above_hull_meV_per_atom": 16, "magnetic_order": "none"}, "notes_on_the_results": {"notes": ["The remaining notes are on the crystal's structure and ground state.", "The ground state's band edges weren't searched for again with spin–orbit coupling, so its gap with that may be too wide.", "Without spin–orbit coupling, a wide gap in r²SCAN of an oxide of Bi is typically within about 10% of the measured edge of absorption."]}, "run_times": {"this_property": ["r²SCAN relaxation in a fixed cell for the elastic constants, 3 runs (33 atoms, 32 k-points): from 16 s (1 step) to 3.1 min (10 steps) on 16 vCPUs, summing to 6.0 min."]}}